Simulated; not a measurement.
{"formula": "ScTaAl", "space_group": "P4/nmm", "property": "orbital make-up of the electronic states", "method": {"name": "r²SCAN, with Löwdin's projections of the states", "program": "our DFT code", "known_error": "In our tests on 61 crystals, our DFT code and VASP agreed within 0.05 eV on a centre and 1 point on a share nine times in ten, but another choice of orbitals often changes a share by 10 to 60% of itself, and typically moves a centre by 0.1 eV, or by 0.3 for an early metal's d and 0.7 for a metal's p."}, "notes": ["Our DFT code projects the states on free atoms' orbitals, made orthogonal by Löwdin's method, and our own script averages over energy, so counts and shares are approximate.", "A shell's centre is the mean energy of the middle 80% of its filled states, over all its element's atoms, and its marks are the means around their 10% and 90% points. Its count includes its share of the bonds, so a formally empty shell has one too.", "Energies are from the Fermi level, and states are counted down to −17 eV. A shell may have gaps between its marks, so its centre is a mean and needn't be a level. Weight in a distant band can pull a mark far out, and the centre too.", "Densities of states are of both spins, and are converged to about 5%, except beside narrow peaks and in dips. Those at the Fermi level are averaged over about 0.1 eV, so beside a steep edge they take in its tail.", "The rest of the states lies in shells that aren't named, such as most elements' outer s, or in no orbital, as between the atoms. Most metals' empty p shells aren't projected on, so their neighbours' counts and shares take in part of that weight.", "The d shell of Sc is wide enough to take in part of the neighbours' states, so its weight in the filled states and at the Fermi level can be too high.", "These states are calculated without spin–orbit coupling, which would split Ta 5d."], "structure": {"origin_choice": 2, "cell": {"a": 3.989, "c": 7.6}, "sites": [["Sc", "2c", 0.25, 0.25, 0.3382], ["Ta", "2a", 0.75, 0.25, 0], ["Al", "2c", 0.25, 0.25, 0.7394]], "relaxed_in": "r²SCAN", "starting_structure": "a calculated one from the Alexandria database"}, "values": {"filled_shells": {"Sc 3d": {"electrons_per_atom": 1.7, "centre_eV": -1.31, "lower_mark_eV": -4.1, "upper_mark_eV": -0.3}, "Ta 5d": {"electrons_per_atom": 4.1, "centre_eV": -1.75, "lower_mark_eV": -4.1, "upper_mark_eV": -0.5}, "Al 3p": {"electrons_per_atom": 2.6, "centre_eV": -1.93, "lower_mark_eV": -4.3, "upper_mark_eV": -0.5}}, "states_at_the_fermi_level_per_eV_per_atom": 0.5, "mean_states_per_eV_per_atom_in_ranges_from_the_fermi_level": {"−1.5 to 0 eV": 1.05, "−0.3 to 0 eV": 0.68, "0 to 0.3 eV": 0.63, "0 to 1.5 eV": 0.68}, "shares_at_the_fermi_level_percent": {"Sc 3d": 40, "Ta 5d": 37, "Al 3p": 16, "the rest": 6}, "states_at_the_fermi_level_per_eV_per_atom_of_its_element": {"Sc 3d": 0.61, "Ta 5d": 0.56, "Al 3p": 0.25}}, "ground_state": {"method": "r²SCAN", "program": "our DFT code", "energy_above_hull_meV_per_atom": 95, "magnetic_order": "none"}, "notes_on_the_results": {"notes": ["Within 1.5 eV of the Fermi level the density of states, per eV and atom and averaged over about 0.1 eV, is highest (1.63) at −0.90 eV. It stays above half of that from −1.48 to −0.28 eV. Within 1.5 eV of the Fermi level it is lowest (0.50) at the Fermi level."]}, "run_times": {"this_property": ["Our DFT code, r²SCAN single point with density of states (6 atoms, 405 k-points, 2,601-point k-mesh for the density of states): 23 s on 4 vCPUs (AMD EPYC)."]}}